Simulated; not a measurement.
{"formula": "GeVI4", "space_group": "C2/m", "property": "magnetic ground state among collinear orders", "method": {"name": "r²SCAN+U+rVV10 (U = 1 eV on V)", "program": "dft", "known_error": "On oxides and halides with a U in our tests, it told rightly whether a magnet has a net moment or is an antiferromagnet in 158 of 184, missed measured ordered moments by 0.3 μB on average, and gave an order to 10 of 11 that really have none. Its competing phases and elements may have used any of our builds. Put on one zero, their energies agreed within 0.13 meV per atom in nine of ten, but about one magnetic run in fifty ended in another state."}, "notes": ["The moments are spins alone, and a site's is that within a sphere whose radius is about 0.4 of its atom's shortest bond.", "The values with spin–orbit coupling rest on a further run, with no atom moved and the spins started along c. All the others leave it out.", "In our tests on five chlorides and bromides, the gap in r²SCAN with a U was up to 1.5 eV too narrow."], "caution": "Some of these results are doubtful; see the notes after them.", "structure": {"cell": {"a": 15.409, "b": 4.157, "c": 7.236, "beta": 117.81}, "sites": [["Ge", "2a", 0, 0, 0], ["V", "2d", 0, 0.5, 0.5], ["I", "4i", 0.1209, 0, 0.7764], ["I", "4i", 0.3754, 0, 0.6974]], "relaxed_in": "r²SCAN+U+rVV10 (U = 1 eV on V)", "starting_structure": "a calculated one from the Alexandria database"}, "values": {"magnetic_order": "ferromagnetic", "kind_of_order_is_decided_in_this_method": true, "net_moment_μB_per_formula_unit": 3.0, "magnetisation_T": 0.17, "site_moments_μB": {"V": 2.7}, "with_spin_orbit": {"sizes_of_spin_moments_μB": {"V": 2.7}, "net_spin_moment_μB_per_formula_unit": 3.0}, "without_it_on_the_same_k_points": {"sizes_of_spin_moments_μB": {"V": 2.7}, "net_spin_moment_μB_per_formula_unit": 3.0}, "list_of_orders": [{"order": "parallel spins", "energy_meV_per_magnetic_atom": 0}, {"order": "spins opposed in none of the V–V pairs at 4.16 Å, none at 7.24 Å and all at 7.98 Å", "energy_meV_per_magnetic_atom": 0.5}, {"order": "spins opposed in none of the V–V pairs at 4.16 Å, half at 7.24 Å and all at 7.98 Å", "energy_meV_per_magnetic_atom": 0.9}, {"order": "spins opposed in none of the V–V pairs at 4.16 Å, all at 7.24 Å and none at 7.98 Å", "energy_meV_per_magnetic_atom": 1.1}, {"order": "spins opposed in all of the V–V pairs at 4.16 Å, all at 7.24 Å and half at 7.98 Å", "energy_meV_per_magnetic_atom": 4.4}]}, "ground_state": {"method": "r²SCAN+U+rVV10", "program": "dft", "energy_above_hull_meV_per_atom": 7}, "notes_on_the_results": {"notes": ["By their coarse meshes of k-points, the list's energies can be several meV off.", "This is the lowest state found from 12 collinear starts. The list's distances and energies, per V, are from rougher runs with fewer k-points, on the structure relaxed from parallel spins. With the full k-points, and relaxed only where that promised a gain, the best other state lies 0.5 meV per V higher. The list leaves out further states, from +1.5 up."]}}